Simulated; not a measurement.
{"formula": "Cu2MnGaS4", "space_group": "I-42m", "property": "electric field gradients and quadrupole couplings", "method": {"name": "r²SCAN", "program": "dft", "known_error": "In our tests on 74 crystals, none a known magnet or with a U, 83 quadrupole couplings lay typically 10% from the measured ones, but small ones can be far off, and in four salts with nearly degenerate d orbitals Fe's Mössbauer splittings were mostly 1.6 to 3 times too large."}, "notes": ["The gradients are those of the magnetic state, whose order, uneven filling of the orbitals or slight distortion can give a site a gradient or an asymmetry that the structure's symmetry forbids.", "The remaining notes are on the crystal's structure and ground state.", "Without a U, r²SCAN can turn an insulating sulfide or selenide with moments into a metal, as r²SCAN did GaV₄S₈ in our tests, though most such metals had no gap in HSE06 either.", "r²SCAN can give a metal moments that are too large, or that the real one lacks, and can choose the wrong order."], "caution": "Some of these results are doubtful; see the notes after them.", "structure": {"cell": {"a": 5.346, "c": 10.558}, "sites": [["Cu", "4d", 0, 0.5, 0.25], ["Mn", "2a", 0, 0, 0], ["Ga", "2b", 0, 0, 0.5], ["S", "8i", 0.2438, 0.2438, 0.3714]], "relaxed_in": "r²SCAN", "starting_structure": "a calculated one from the Alexandria database"}, "values": {"sites": null}, "ground_state": {"method": "r²SCAN", "program": "dft", "energy_above_hull_meV_per_atom": 8, "magnetic_order": "ferromagnetic"}, "notes_on_the_results": {"notes": ["The gradients are for atoms at rest. Vzz is the tensor's principal value of largest size, in 10²¹ V/m², and η its asymmetry. C_Q is the size of eQVzz/h, for ⁶³Cu, which has spin 3/2 and Q = −220 mb (Stone, IAEA, INDC(NDS)-0833, 2021). None is given as a value, since a gradient at Cu didn't settle.", "The gradient at Cu didn't settle, since its Vzz of about +0.06 changes by 0.04 on a coarser mesh of k-points.", "Vzz at other sites: Mn +1.33, Ga −0.28, S +5.84.", "At another element's site that isn't called unsure, a coarser mesh of k-points may change the gradient by up to a quarter, or by 0.04 × 10²¹ V/m² where it is small.", "The remaining notes are on the crystal's structure and ground state.", "The Mn ions lie on a symmetry axis and, by a rough count from the net moment, may have their d level partly filled. Uniform strains that split it led to no clearly lower state, but no run started from a Jahn–Teller distortion that alternates from ion to ion. So r²SCAN could have missed a gap that needs such a distortion, or an order of the orbitals or charges."]}, "run_times": {"this_property": ["r²SCAN single point with electric field gradients, 2 runs (8 atoms, spin-polarised): 37 s (1,200 k-points) and 67 s (15×15×15 k-mesh) on 16 vCPUs (AMD EPYC)."]}}